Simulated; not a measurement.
{"series": "A molecule breaks one of a surface atom's bonds (the proton's relay: none; the surface: Si(100)-(2×1), with one F on each dimer atom; the site: 1; the bond: to *Ge (a back bond); the atom's end groups: F₂; the atom's bonds to the solid: 2; the earlier steps: 1 × F₂; the atom's replaced neighbours: 2 Ge)", "what_changes": "the etchant", "about": "These values are gathered from the members' own records, and the series may have further members that aren't given here. A pair of members is compared in the methods that have both. The methods disagree on it if two put it in opposite orders, each by more than any stated margin, and it's otherwise too close to tell if one is within that margin. Signs are counted likewise. A percentage is null where the mean size is within the margin. Agreement between methods doesn't show that they're right.", "quantities": [{"quantity": "the adsorption energy, in eV", "methods_and_checks": [{"for": ["F₂"], "about": "Plane-wave PAW DFT on slabs in the DFT code, with no zero-point terms. A learned potential proposed the structures, r²SCAN+rVV10 converged them, and any other method is a single point on those. Where 17 saddles from the same search were set against experiments, mostly for small molecules on silicon and metals, r²SCAN+rVV10's energy from the gas was off by 0.38 eV on average (70% of their mean size), and too low in 16. Against seven measured activation energies of eliminations from silanes, halodisilanes and germanes in the gas, r²SCAN+rVV10 with zero-point terms was off by 0.18 eV on average (8%), and missed our mark on the changes between like reactions (0.28 eV off, or about 100% of their mean size). On those molecules ωB97M-V (7%) and CCSD(T) (5%) met our marks. The highest step of one atom's removal didn't predict the measured activation energies of eight whole etches of Si and SiO₂, and missed our mark. Three of those, all by halogens or their atoms, had a stage for which no path to a stable product was found, and the other five were off by 0.8 eV on average (about 80%). RPBE has no dispersion term, so can put a state that dispersion binds, as it does a large adsorbed molecule, far too high. The methods' agreement is therefore also counted without it."}, {"for": ["HF"], "about": "Plane-wave PAW DFT on slabs in the DFT code, with no zero-point terms. A learned potential proposed the structures, r²SCAN+rVV10 converged them, and any other method is a single point on those. Where 17 saddles from the same search were set against experiments, mostly for small molecules on silicon and metals, r²SCAN+rVV10's energy from the gas was off by 0.38 eV on average (70% of their mean size), and too low in 16. Against seven measured activation energies of eliminations from silanes, halodisilanes and germanes in the gas, r²SCAN+rVV10 with zero-point terms was off by 0.18 eV on average (8%), and missed our mark on the changes between like reactions (0.28 eV off, or about 100% of their mean size). On those molecules ωB97M-V (7%) and CCSD(T) (5%) met our marks. The highest step of one atom's removal didn't predict the measured activation energies of eight whole etches of Si and SiO₂, and missed our mark. Three of those, all by halogens or their atoms, had a stage for which no path to a stable product was found, and the other five were off by 0.8 eV on average (about 80%). RPBE has no dispersion term, so can put a state that dispersion binds, as it does a large adsorbed molecule, far too high. The methods' agreement is therefore also counted without it. A value “on a cluster” is a hybrid's on the slab, corrected to the named method on a cluster that is cut from it, and so isn't independent of that hybrid's."}], "members": [{"member": "F₂", "note": "Its own record lists a doubt. A search for the etchant's first reaction there has a record of its own.", "r²SCAN+rVV10": -0.18, "HSE06-D3(BJ)": -0.03, "rev-vdW-DF2": -0.1, "RPBE": 0.17}, {"member": "HF", "r²SCAN+rVV10": -0.37, "CCSD(T) on a cluster": -0.3, "HSE06-D3(BJ)": -0.25, "rev-vdW-DF2": -0.28, "RPBE": 0.07, "ωB97M-V": -0.35}], "agreement": {"margin": 0.03, "all methods but RPBE and CCSD(T) on a cluster": {"on_each_member's_sign": {"agree": 1, "disagree": 0, "too_close_to_tell": 1}, "on_each_pair's_order": {"agree": 1, "disagree": 0}}, "all methods": {"on_each_member's_sign": {"agree": 0, "disagree": 2}, "on_each_pair's_order": {"agree": 1, "disagree": 0}}, "HSE06-D3(BJ) against r²SCAN+rVV10": {"on_each_member's_sign": {"agree": 1, "disagree": 0, "too_close_to_tell": 1}, "on_each_pair's_order": {"agree": 1, "disagree": 0}, "mean_difference": 0.135, "mean_absolute_difference_as_percent_of_the_mean_size": 49.1, "mean_absolute_difference_in_changes_between_members_as_percent_of_their_mean_size": 15.8}, "rev-vdW-DF2 against r²SCAN+rVV10": {"on_each_member's_sign": {"agree": 2, "disagree": 0}, "on_each_pair's_order": {"agree": 1, "disagree": 0}, "mean_difference": 0.085, "mean_absolute_difference_as_percent_of_the_mean_size": 30.9, "mean_absolute_difference_in_changes_between_members_as_percent_of_their_mean_size": 5.3}, "RPBE against r²SCAN+rVV10": {"on_each_member's_sign": {"agree": 0, "disagree": 2}, "on_each_pair's_order": {"agree": 1, "disagree": 0}, "mean_difference": 0.395, "mean_absolute_difference_as_percent_of_the_mean_size": 143.6, "mean_absolute_difference_in_changes_between_members_as_percent_of_their_mean_size": 47.4}}}, {"quantity": "the reaction energy, in eV", "methods_and_checks": [{"for": ["F₂"], "about": "Plane-wave PAW DFT on slabs in the DFT code, with no zero-point terms. A learned potential proposed the structures, r²SCAN+rVV10 converged them, and any other method is a single point on those. Where 17 saddles from the same search were set against experiments, mostly for small molecules on silicon and metals, r²SCAN+rVV10's energy from the gas was off by 0.38 eV on average (70% of their mean size), and too low in 16. Against seven measured activation energies of eliminations from silanes, halodisilanes and germanes in the gas, r²SCAN+rVV10 with zero-point terms was off by 0.18 eV on average (8%), and missed our mark on the changes between like reactions (0.28 eV off, or about 100% of their mean size). On those molecules ωB97M-V (7%) and CCSD(T) (5%) met our marks. The highest step of one atom's removal didn't predict the measured activation energies of eight whole etches of Si and SiO₂, and missed our mark. Three of those, all by halogens or their atoms, had a stage for which no path to a stable product was found, and the other five were off by 0.8 eV on average (about 80%). RPBE has no dispersion term, so can put a state that dispersion binds, as it does a large adsorbed molecule, far too high. The methods' agreement is therefore also counted without it."}, {"for": ["HF"], "about": "Plane-wave PAW DFT on slabs in the DFT code, with no zero-point terms. A learned potential proposed the structures, r²SCAN+rVV10 converged them, and any other method is a single point on those. Where 17 saddles from the same search were set against experiments, mostly for small molecules on silicon and metals, r²SCAN+rVV10's energy from the gas was off by 0.38 eV on average (70% of their mean size), and too low in 16. Against seven measured activation energies of eliminations from silanes, halodisilanes and germanes in the gas, r²SCAN+rVV10 with zero-point terms was off by 0.18 eV on average (8%), and missed our mark on the changes between like reactions (0.28 eV off, or about 100% of their mean size). On those molecules ωB97M-V (7%) and CCSD(T) (5%) met our marks. The highest step of one atom's removal didn't predict the measured activation energies of eight whole etches of Si and SiO₂, and missed our mark. Three of those, all by halogens or their atoms, had a stage for which no path to a stable product was found, and the other five were off by 0.8 eV on average (about 80%). RPBE has no dispersion term, so can put a state that dispersion binds, as it does a large adsorbed molecule, far too high. The methods' agreement is therefore also counted without it. A value “on a cluster” is a hybrid's on the slab, corrected to the named method on a cluster that is cut from it, and so isn't independent of that hybrid's."}], "members": [{"member": "F₂", "note": "Its own record lists a doubt. A search for the etchant's first reaction there has a record of its own.", "r²SCAN+rVV10": -7.24, "HSE06-D3(BJ)": -6.91, "rev-vdW-DF2": -6.82, "RPBE": -6.16, "ωB97M-V": -7.29}, {"member": "HF", "r²SCAN+rVV10": -1.16, "CCSD(T) on a cluster": -1.1, "HSE06-D3(BJ)": -0.91, "rev-vdW-DF2": -0.97, "RPBE": -0.61, "ωB97M-V": -1.14}], "agreement": {"margin": 0.03, "all methods but RPBE and CCSD(T) on a cluster": {"on_each_member's_sign": {"agree": 2, "disagree": 0}, "on_each_pair's_order": {"agree": 1, "disagree": 0}}, "all methods": {"on_each_member's_sign": {"agree": 2, "disagree": 0}, "on_each_pair's_order": {"agree": 1, "disagree": 0}}, "HSE06-D3(BJ) against r²SCAN+rVV10": {"on_each_member's_sign": {"agree": 2, "disagree": 0}, "on_each_pair's_order": {"agree": 1, "disagree": 0}, "mean_difference": 0.29, "mean_absolute_difference_as_percent_of_the_mean_size": 6.9, "mean_absolute_difference_in_changes_between_members_as_percent_of_their_mean_size": 1.3}, "rev-vdW-DF2 against r²SCAN+rVV10": {"on_each_member's_sign": {"agree": 2, "disagree": 0}, "on_each_pair's_order": {"agree": 1, "disagree": 0}, "mean_difference": 0.305, "mean_absolute_difference_as_percent_of_the_mean_size": 7.3, "mean_absolute_difference_in_changes_between_members_as_percent_of_their_mean_size": 3.8}, "ωB97M-V against r²SCAN+rVV10": {"on_each_member's_sign": {"agree": 2, "disagree": 0}, "on_each_pair's_order": {"agree": 1, "disagree": 0}, "mean_difference": -0.015, "mean_absolute_difference_as_percent_of_the_mean_size": 0.8, "mean_absolute_difference_in_changes_between_members_as_percent_of_their_mean_size": 1.2}, "RPBE against r²SCAN+rVV10": {"on_each_member's_sign": {"agree": 2, "disagree": 0}, "on_each_pair's_order": {"agree": 1, "disagree": 0}, "mean_difference": 0.815, "mean_absolute_difference_as_percent_of_the_mean_size": 19.4, "mean_absolute_difference_in_changes_between_members_as_percent_of_their_mean_size": 8.7}}}]}